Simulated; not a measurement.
{"series": "A film of a tetragonal (P4mm) perovskite-type crystal (001), 9 cation planes thick, ending in BO₂, at the polar bulk's lattice, between Pt(001) electrodes", "what_changes": "the film", "about": "These values are gathered from the members' own records, and the series may have further members that aren't given here. A pair of members is compared in the methods that have both. The methods disagree on it if two put it in opposite orders, each by more than any stated margin, and it's otherwise too close to tell if one is within that margin. Signs are counted likewise. A percentage is null where the mean size is within the margin. Agreement between methods doesn't show that they're right.", "quantities": [{"quantity": "the upward polarisation in the film's middle, as a share of the bulk's at the same strain, after relaxing from the upward state", "methods_and_checks": ["Each is a shorted, periodic stack at 0 K, relaxed in r²SCAN+rVV10 in VASP from one domain, with interfaces that the learned potential PET-MAD proposed. The other methods are single points on that structure. The electrodes are strained onto the film, by amounts and in cells that can differ between members. An alloy is one ordered arrangement. A stack with an electrode of pure Fe, Co or Ni has collinear spin, and any other has no spin, even if it's magnetic. The barriers' changes on switching also miss our mark. Eight are a mean of 0.7 eV (130%) from measured ones, which is worse than guessing no change. SrRuO₃'s screening length on BaTiO₃ is 2.1 and 3.4 times two measured ones. An electrode twice as thick moved two stacks' changes by 0.05 eV (14 and 10%). Faces of nearly the same energy can have very different barriers, and the search can miss a lower one. Between HfO₂, Hf₀.₅Zr₀.₅O₂ and ZrO₂ on one electrode, beyond the usual shift between those films, 30% of the barriers differed by over 0.25 eV (14% of their mean), and the worst by 2.5 eV, which can reverse the change on switching. So such a difference may come from the face that was found, and not from the film or electrode."], "members": [{"member": "BaTiO₃", "note": "Its cell has 16 Å², with an electrode strained by up to 1%. Polarised upwards: Its middle lost most of its polarisation across the film. It has doubts on its thinness. ", "r²SCAN+rVV10": 0.05}, {"member": "PbTiO₃", "note": "Its cell has 15 Å², with an electrode strained by up to 1%. It has doubts on carriers that may spill into the film in r²SCAN+rVV10 and its thinness.", "r²SCAN+rVV10": 0.8}]}]}